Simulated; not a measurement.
{"formula": "Cs3AsS4", "space_group": "I-43m", "property": "effective masses", "method": {"name": "r²SCAN+rVV10 without spin–orbit coupling or phonons, as the bare bands' conductivity masses, averaged over each edge's carriers at 300 K", "program": "The DFT code and BoltzTraP2 26.3.1", "known_error": "We have no test on bands as narrow as its holes', whose masses depend strongly on the functional, and whose real carriers often hop as small polarons, while in our tests the electrons' masses of 12 semiconductors were 8% off HSE06's."}, "notes": ["The distance to the next band is the least at one k-point, among the states within 0.1 eV of the edge.", "The remaining notes are on the crystal's structure and ground state.", "The gap in r²SCAN+rVV10 is typically 20 to 30% too narrow, by our tests."], "caution": "Some of these results are doubtful; see the notes after them.", "values": {"electron_mass_mₑ": 1.1, "electron_density_of_states_mass_mₑ": 1.2, "effective_density_of_conduction_states_at_300_K_per_cm3": 3.4e+19, "conduction_bottom_at": "H", "distance_to_the_next_conduction_band_eV": 1.9, "hole_mass_mₑ": 3.7, "hole_density_of_states_mass_mₑ": 6.7, "effective_density_of_valence_states_at_300_K_per_cm3": 4.4e+20, "valence_top_at": "H", "distance_to_the_next_valence_band_eV": 0.0}, "structure": {"cell": {"a": 8.269}, "sites": [["Cs", "6b", 0, 0.5, 0.5], ["As", "2a", 0, 0, 0], ["S", "8c", 0.1528, 0.1528, 0.1528]], "relaxed_in": "r²SCAN+rVV10", "starting_structure": "a calculated one, made by putting other elements into a structure from the Materials Project or the Crystallography Open Database and relaxing it with the learned potential PET-OMat"}, "ground_state": {"method": "r²SCAN+rVV10", "program": "dft", "energy_above_hull_meV_per_atom": 78, "magnetic_order": "none"}, "notes_on_the_results": {"notes": ["Three bands meet at the valence top, to within 5 meV.", "HSE06 puts the conduction bottom at Γ, so the electrons' masses may differ from these.", "The remaining notes are on the crystal's structure and ground state.", "The crystal lies 78 meV per atom above another structure of this formula, one from Alexandria in space group Pnma."]}, "run_times": {"this_property": ["r²SCAN+rVV10 single point with band energies, 2 runs (8 atoms, 32 k-points): 7 s (bands at 22 k-points) and 9 s (bands at 16 k-points) on 4 vCPUs (AMD EPYC).", "r²SCAN+rVV10 single point with band energies, 3 runs (8 atoms, 32 k-points): from 15 s to 18 s (both of those: bands at 320 k-points) on 16 vCPUs (Intel Xeon), summing to 51 s.", "BoltzTraP2, band interpolation and Boltzmann transport (8 atoms, 7 bands, 94 irreducible k-points): 4 s on 4 vCPUs (AMD EPYC).", "Together these used 15 vCPU-minutes."]}}